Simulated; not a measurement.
{"formula": "Sr2AgBr5", "space_group": "C2/c", "property": "relaxed structure and formation energy", "method": {"name": "r²SCAN+rVV10", "program": "dft"}, "notes": ["A learned potential took the relaxation's first steps, and DFT finished it. No distortion of lower symmetry was looked for, except any that an order of spins or orbitals brings, so the crystal may be unstable against one.", "The hull is built from a list of measured and predicted phases of these elements, in the same method. Most of those were relaxed by a learned potential and then loosely by DFT, which in a few left the potential's cell as it was.", "In our tests the cohesive energies of 22 transition metals missed by 0.4 eV per atom on average, and a compound carries its elements' errors in proportion.", "A label such as Br1 counts that element's sites, in the structure's order.", "The formation energy is relative to fcc Ag, fcc Sr (ferromagnetic in r²SCAN+rVV10, unlike the real metal; the moments lower that metal by about 8 meV per Sr atom) and solid Br₂.", "Our list of phases has no other structure of this formula, so none was compared.", "r²SCAN+rVV10 puts Cu's and Ag's filled d levels too high, so such a compound's gap is typically 1 to 2 eV too narrow, and can close."], "values": {"formation_energy_eV_per_atom": -1.929, "energy_above_hull_meV_per_atom": 0, "cohesive_energy_eV_per_atom": 3.74, "band_gap_eV": 2.8, "gap_is_direct": false, "least_direct_gap_eV": 2.83, "density_g_per_cm3": 4.84, "volume_Å3_per_atom": 29.28, "magnetic_order": "none", "dimensions_of_bonding": 3, "is_polar": false, "nearest_neighbours_Å": {"Ag–Br": 2.8, "Sr–Br": 3.05}, "neighbours": {"Ag": "6 Br (2 at 2.80, 2 at 2.85 and 2 at 2.88 Å) [AgBr₆ octahedron, angles 86 to 94°]", "Sr": "8 Br at 3.05 to 3.37 Å", "Br1": "4 Sr (2 at 3.14 and 2 at 3.15 Å)", "Br2": "1 Ag at 2.85 Å and 3 Sr (1 at 3.05, 1 at 3.07 and 1 at 3.37 Å)", "Br3": "2 Ag at 2.80 and 2.88 Å and 3 Sr (1 at 3.14, 1 at 3.27 and 1 at 3.36 Å)"}, "shortest_distances_of_other_pairs_Å": {"Ag–Sr": 3.94}, "lowest_mixture_of_other_formulas": [{"formula": "SrBr2", "space_group": "P4/n", "share_of_atoms": 0.75, "formation_energy_eV_per_atom": -2.424, "structure_is_from": "the Materials Project"}, {"formula": "AgBr", "space_group": "Fm-3m", "share_of_atoms": 0.25, "formation_energy_eV_per_atom": -0.436, "structure_is_from": "the Materials Project"}], "energy_above_that_mixture_meV_per_atom": -2}, "structure": {"cell": {"a": 16.637, "b": 7.109, "c": 7.974, "beta": 96.53}, "sites": [["Ag", "4c", 0.25, 0.25, 0], ["Sr", "8f", 0.1042, 0.2235, 0.5752], ["Br", "4e", 0, 0.0731, 0.25], ["Br", "8f", 0.0874, 0.379, 0.9265], ["Br", "8f", 0.2195, 0.0831, 0.3161]], "relaxed_in": "r²SCAN+rVV10", "before_relaxation": {"source": "a guess, made by putting other elements into another crystal's structure, and relaxing or resizing it with learned potentials", "space_group": "C2/c", "cell": {"a": 16.737, "b": 7.195, "c": 7.991, "beta": 96.31}, "sites": [["Ag", "4c", 0.25, 0.25, 0], ["Sr", "8f", 0.1036, 0.2257, 0.5739], ["Br", "4e", 0, 0.0683, 0.25], ["Br", "8f", 0.0882, 0.3804, 0.9254], ["Br", "8f", 0.2195, 0.0803, 0.3166]]}}, "notes_on_the_results": {"notes": ["Through its 6 Br, Ag shares faces with 2 Sr, edges with 4 Sr, and corners with 4 Ag (Ag–Br–Ag 140°) and 4 Sr. Through its 8 Br, Sr shares faces with 1 Ag and 1 Sr, edges with 2 Ag and 5 Sr, and corners with 2 Ag and 5 Sr.", "The relaxed crystal is itself among the listed phases, one built by analogy with a form of AgPb₂Br₅.", "No moments survive from a start with parallel spins.", "The band gap is indirect, from the zone-boundary point k = (1, 0, 0) to Γ. The least direct gap lies at Γ. Here k is in the reciprocal axes of the conventional cell."], "on_the_method": {"known_error": "On compounds with a large volume per atom in our tests, it missed measured formation enthalpies by 0.06 eV per atom and volumes by 1.7% on average. Its competing phases and elements may have used any of our builds. Put on one zero, their energies agreed within 0.13 meV per atom in nine of ten, but about one magnetic run in fifty ended in another state."}}, "run_times": {"relaxation_and_ground_state": ["The learned potential PET-MAD, first guess at the structure, which DFT may not use (16 atoms): 11 s on 4 vCPUs (AMD EPYC).", "r²SCAN+rVV10 single point, 2 runs (16 atoms): 6 s (100 k-points) and 7 s (30 k-points, spin-polarised) on 16 vCPUs.", "r²SCAN+rVV10 relaxation (16 atoms, 30 k-points, 5 steps): 9 s on 16 vCPUs (Intel Xeon).", "r²SCAN+rVV10 single point with band energies, 2 runs (16 atoms, 30 k-points): 8 s (bands at 10 k-points) and 16 s (bands at 64 k-points) on 16 vCPUs (Intel Xeon).", "Together these used 13 vCPU-minutes."]}}